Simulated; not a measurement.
{"formula": "Y2TaIr4Ga3", "space_group": "P-4m2", "property": "orbital make-up of the electronic states", "method": {"name": "r²SCAN, with Löwdin's projections of the states", "program": "our DFT code", "known_error": "In our tests on 61 crystals, our DFT code and VASP agreed within 0.05 eV on a centre and 1 point on a share nine times in ten, but another choice of orbitals often changes a share by 10 to 60% of itself, and typically moves a centre by 0.1 eV, or by 0.3 for an early metal's d and 0.7 for a metal's p."}, "notes": ["Our DFT code projects the states on free atoms' orbitals, made orthogonal by Löwdin's method, and our own script averages over energy, so counts and shares are approximate.", "A shell's centre is the mean energy of the middle 80% of its filled states, over all its element's atoms, and its marks are the means around their 10% and 90% points. Its count includes its share of the bonds, so a formally empty shell has one too.", "Energies are from the Fermi level, and states are counted down to −12 eV, or −17 for Y 4d, Ta 5d, Ga 4s and Ga 4p. A shell may have gaps between its marks, so its centre is a mean and needn't be a level. Weight in a distant band can pull a mark far out, and the centre too.", "Densities of states are of both spins, and are converged to about 5%, except beside narrow peaks and in dips. Those at the Fermi level are averaged over about 0.1 eV, so beside a steep edge they take in its tail.", "The rest of the states lies in shells that aren't named, such as most elements' outer s, or in no orbital, as between the atoms. Most metals' empty p shells aren't projected on, so their neighbours' counts and shares take in part of that weight.", "The d shell of Y is wide enough to take in part of the neighbours' states, so its weight in the filled states and at the Fermi level can be too high.", "These states are calculated without spin–orbit coupling, which would split Ir 5d and Ta 5d."], "values": {"filled_shells": {"Y 4d": {"electrons_per_atom": 1.9, "centre_eV": -2.79, "lower_mark_eV": -6.7, "upper_mark_eV": -0.4}, "Ta 5d": {"electrons_per_atom": 3.8, "centre_eV": -3.08, "lower_mark_eV": -5.3, "upper_mark_eV": -0.5}, "Ir 5d": {"electrons_per_atom": 8.0, "centre_eV": -2.95, "lower_mark_eV": -4.8, "upper_mark_eV": -1.2}, "Ga 4s": {"electrons_per_atom": 1.1, "centre_eV": -7.4, "lower_mark_eV": -9.0, "upper_mark_eV": -2.7}, "Ga 4p": {"electrons_per_atom": 2.4, "centre_eV": -3.45, "lower_mark_eV": -5.9, "upper_mark_eV": -0.6}}, "states_at_the_fermi_level_per_eV_per_atom": 0.55, "mean_states_per_eV_per_atom_in_ranges_from_the_fermi_level": {"−1.5 to 0 eV": 0.59, "−0.3 to 0 eV": 0.51, "0 to 0.3 eV": 0.71, "0 to 1.5 eV": 0.54}, "shares_at_the_fermi_level_percent": {"Ir 5d": 27, "Y 4d": 25, "Ga 4p": 19, "Ta 5d": 17, "Ga 4s": 3, "the rest": 9}, "states_at_the_fermi_level_per_eV_per_atom_of_its_element": {"Y 4d": 0.67, "Ta 5d": 0.95, "Ir 5d": 0.37, "Ga 4s": 0.05, "Ga 4p": 0.35}}, "structure": {"cell": {"a": 4.163, "c": 10.635}, "sites": [["Y", "2g", 0, 0.5, 0.2782], ["Ta", "1a", 0, 0, 0], ["Ir", "1c", 0.5, 0.5, 0.5], ["Ir", "1d", 0, 0, 0.5], ["Ir", "2g", 0, 0.5, 0.86], ["Ga", "1b", 0.5, 0.5, 0], ["Ga", "2g", 0, 0.5, 0.6262]], "relaxed_in": "r²SCAN", "starting_structure": "a calculated one from the Alexandria database"}, "ground_state": {"method": "r²SCAN", "program": "our DFT code", "energy_above_hull_meV_per_atom": 60, "magnetic_order": "none"}, "notes_on_the_results": {"notes": ["Within 1.5 eV of the Fermi level the density of states, per eV and atom and averaged over about 0.1 eV, is highest (0.82) at the lower end of that range. Within 1.5 eV of the Fermi level it is lowest (0.059) at the upper end of that range."]}, "run_times": {"this_property": ["Our DFT code, r²SCAN single point with density of states (10 atoms, 324 k-points, 1,792-point k-mesh for the density of states): 42 s on 16 vCPUs (Intel Xeon)."]}}